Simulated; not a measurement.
{"formula": "VS3", "space_group": "P2_1/m", "property": "surface energy and band edges", "of": {"face": "(0 0 1)", "termination": "2 S, with V at 1.50 Å beneath it as cut"}, "method": {"name": "r²SCAN+rVV10 on a slab, with HSE06 for the band edges that are marked so", "program": "dft", "known_error": "Magnets with a gap are untested, and on ten faces of other crystals ionisation energies were on average 0.8 eV too low in r²SCAN and 0.4 eV off in HSE06, and up to 1.7 and 1.1 too low."}, "notes": ["The slab was started in the crystal's magnetic order, and no other was tried at the face.", "Layers, chains or molecules can stay where they began, with forces under the limit, so the outer atoms' moves are unsure.", "The moments are sizes, for each element's outermost atoms, however deep those lie. Each is within a sphere whose radius is about 0.4 of its atom's shortest bond, so a change in that bond at the face changes the value by that alone.", "The cut breaks no bond between nearest neighbours.", "The slab's atoms weren't shaken in DFT, so any distortion that orders the orbitals at the face may have been missed. In our tests with a U on six faces whose ions have a choice of orbitals, shaking lowered two surface energies, by 12 and 23%.", "The slab is bare and stoichiometric. A learned potential (PET-OMat) chose its cut, and r²SCAN+rVV10 relaxed it from the crystal's own positions, with its middle held. A reconstruction may have been missed.", "The remaining notes are on the crystal's structure and ground state.", "Without a U, the gap in r²SCAN+rVV10 of a compound with moments on an open d shell can be several times too narrow.", "r²SCAN+rVV10 can choose the wrong magnetic order, or give one to a crystal that really has none."], "caution": "Some of these results are doubtful; see the notes after them.", "structure": {"cell": {"a": 4.859, "b": 3.341, "c": 8.851, "beta": 97.57}, "sites": [["V", "2e", 0.2143, 0.25, 0.3495], ["S", "2e", 0.0349, 0.25, 0.8182], ["S", "2e", 0.6263, 0.25, 0.8242], ["S", "2e", 0.7382, 0.25, 0.4535]], "relaxed_in": "r²SCAN+rVV10", "starting_structure": "a calculated one from the Alexandria database", "slab": {"atoms": 48, "thickness_A": 26.3, "surface_cell": {"a": 5.89, "b": 5.9, "gamma": 111.0}}}, "values": {"surface_energy_J_per_m2": null, "ionisation_energy_eV": 5.15, "electron_affinity_eV": 4.69, "ionisation_energy_hse06_eV": 5.86, "electron_affinity_hse06_eV": 4.32, "gap_at_face_eV": 0.46, "tensile_surface_stress_averaged_over_directions_N_per_m": 0.0, "outer_atoms_move_out_from_slab_middle_A": {"S": 0.0}, "moment_within_spheres_of_topmost_atoms_μB": {"V": 1.07}, "their_moment_within_spheres_in_the_crystal_μB": {"V": 1.07}}, "ground_state": {"method": "r²SCAN+rVV10", "program": "dft", "energy_above_hull_meV_per_atom": 23, "magnetic_order": "antiferromagnetic"}, "notes_on_the_results": {"notes": ["Relaxed in a learned potential, the crystal would itself distort in this face's cell. That may have lowered the surface energy by up to 0.02 J/m², so it isn't given as a value. The slab's free planes may have distorted too, so its other values are less sure.", "The remaining notes are on the crystal's structure and ground state.", "Learned potentials relaxed some other structures of this formula and put them higher, and DFT didn't calculate them, so one may still be lower."]}, "run_times": {"this_property": ["The learned potential PET-OMat, first guess at the structure, which DFT may not use (16 atoms): 12 s on 4 vCPUs (Intel Xeon).", "The learned potential PET-OMat, screening and relaxations of candidate slabs, 3 runs (at most 96 atoms): from 76 s (1 face) to 5.8 min (14 faces) on 16 vCPUs, summing to 9.0 min.", "r²SCAN+rVV10 relaxation in a fixed cell (32 atoms, 16 k-points, spin-polarised, cell with vacuum, 4 steps): 4 s on one H100 GPU.", "r²SCAN+rVV10 relaxation in a fixed cell, 5 runs (spin-polarised, cell with vacuum): from 37 s (48 atoms, 16 k-points, 2 steps) to 4.7 min (96 atoms, 8 k-points, 5 steps) on 16 vCPUs (Intel Xeon), summing to 14 min.", "r²SCAN+rVV10 single point, 2 runs (spin-polarised): 3 s (16 atoms, 100 k-points) and 3 s (32 atoms, 25 k-points, cell with vacuum) on one H100 GPU.", "r²SCAN+rVV10 single point, 13 runs (spin-polarised): from 14 s (32 atoms, 9 k-points, cell with vacuum) to 12 min (96 atoms, 36 k-points, cell with vacuum) on 16 vCPUs, summing to 29 min.", "r²SCAN+rVV10 single point with band energies, 5 runs (spin-polarised): from 6 s (16 atoms, 24 k-points, bands at 1 k-point) to 5.9 min (112 atoms, 10 k-points, bands at 17 k-points, cell with vacuum) on 16 vCPUs (Intel Xeon), summing to 14 min.", "HSE06 single point with band energies (16 atoms, 24 k-points, bands at 2 k-points, spin-polarised): 28 s on 16 vCPUs (AMD EPYC).", "HSE06 single point, 3 runs (spin-polarised, cell with vacuum): from 2.2 min (32 atoms, 9 k-points) to 18 min (64 atoms, 6 k-points) on 16 vCPUs (Intel Xeon), summing to 27 min.", "r²SCAN+rVV10 relaxation in a fixed cell, with its SCF unconverged (64 atoms, 8 k-points, spin-polarised, cell with vacuum): 20 min on 16 vCPUs (Intel Xeon).", "r²SCAN+rVV10 relaxation in a fixed cell, unfinished (64 atoms, 8 k-points, spin-polarised, cell with vacuum): 5.0 h on 32 vCPUs (Intel Xeon).", "Together these used 190 vCPU-hours and 9 s of an H100.", "These runs were for 4 cuts of its faces together."]}}